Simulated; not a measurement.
{"formula": "RbNbS6", "space_group": "Cc", "property": "electric field gradients and quadrupole couplings", "method": {"name": "r²SCAN+rVV10", "program": "dft", "known_error": "In our tests on 74 crystals, 83 quadrupole couplings of various elements lay typically 10% from the measured ones, and within 25% four times in five, though small ones can be far off."}, "notes": ["The gradients are for atoms at rest. Vzz is the tensor's principal value of largest size. A coupling is the size of eQVzz/h, for the isotope's tabulated quadrupole moment Q (Stone, IAEA, INDC(NDS)-0833, 2021). A site's number counts its element's sites in the structure's order.", "The remaining notes are on the crystal's structure and ground state.", "The gap in r²SCAN+rVV10 is typically 20 to 30% too narrow, by our tests."], "caution": "Some of these results are doubtful; see the notes after them.", "structure": {"cell": {"a": 8.081, "b": 13.793, "c": 7.207, "beta": 90.47}, "sites": [["Rb", "4a", 0, 0.1675, 0], ["Nb", "4a", 0.0082, 0.4847, 0.7182], ["S", "4a", 0.0947, 0.3149, 0.6257], ["S", "4a", 0.1942, 0.3731, 0.1703], ["S", "4a", 0.2086, 0.0309, 0.3122], ["S", "4a", 0.2426, 0.4754, 0.9698], ["S", "4a", 0.3694, 0.1021, 0.4864], ["S", "4a", 0.4143, 0.1252, 0.9582]], "relaxed_in": "r²SCAN+rVV10", "starting_structure": "a guess, made by putting other elements into another crystal's structure, and relaxing or resizing it with learned potentials"}, "values": {"sites": {"Rb": {"Vzz_1e21_V_per_m2": 3.36, "asymmetry": 0.47, "isotope": "87Rb", "quadrupole_coupling_size_MHz": 10.8, "highest_NQR_line_MHz": 5.62}, "Nb": {"Vzz_1e21_V_per_m2": 3.73, "asymmetry": 0.69, "Vzz_axis": "at 65° to its shortest bond (to S)", "isotope": "93Nb", "quadrupole_coupling_size_MHz": 28.8, "highest_NQR_line_MHz": 4.61}, "S1": {"Vzz_1e21_V_per_m2": 22.2, "asymmetry": 0.8, "isotope": "33S", "quadrupole_coupling_size_MHz": 37.3, "highest_NQR_line_MHz": 20.5}, "S2": {"Vzz_1e21_V_per_m2": 20.3, "asymmetry": 0.81, "isotope": "33S", "quadrupole_coupling_size_MHz": 34.1, "highest_NQR_line_MHz": 18.8}, "S3": {"Vzz_1e21_V_per_m2": 21.6, "asymmetry": 0.82, "isotope": "33S", "quadrupole_coupling_size_MHz": 36.2, "highest_NQR_line_MHz": 20.1}, "S4": {"Vzz_1e21_V_per_m2": 20.5, "asymmetry": 0.21, "isotope": "33S", "quadrupole_coupling_size_MHz": 34.3, "highest_NQR_line_MHz": 17.3}, "S5": {"Vzz_1e21_V_per_m2": 19.8, "asymmetry": 0.23, "isotope": "33S", "quadrupole_coupling_size_MHz": 33.2, "highest_NQR_line_MHz": 16.8}, "S6": {"Vzz_1e21_V_per_m2": 20.1, "asymmetry": 0.33, "isotope": "33S", "quadrupole_coupling_size_MHz": 33.7, "highest_NQR_line_MHz": 17.2}}}, "ground_state": {"method": "r²SCAN+rVV10", "program": "dft", "energy_above_hull_meV_per_atom": 0, "magnetic_order": "none"}, "notes_on_the_results": {"notes": ["By Löwdin's projections, Nb's d orbitals hold 3.91 electrons, and dxy + dx²−y² − (dxz + dyz)/2 − dz² is +0.05, with z along the axis of Vzz. These counts move charge from anions to cations, so they compare only between sites with like neighbours, and to about 0.03 electron. A positive imbalance makes Vzz more positive, but uneven p orbitals, which aren't counted, often outweigh it.", "Where the asymmetry is near 1, Vzz's sign and axis say little."]}, "run_times": {"this_property": ["r²SCAN+rVV10 single point with electric field gradients (16 atoms, 90 k-points): 15 s on 16 vCPUs (Intel Xeon).", "r²SCAN+rVV10 single point (16 atoms, 90 k-points): 26 s on 16 vCPUs (Intel Xeon).", "Together these used 11 vCPU-minutes."]}}